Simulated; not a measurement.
{"formula": "YAg5Te4", "space_group": "Immm", "property": "infrared spectrum", "method": {"name": "r²SCAN+rVV10, from the harmonic vibrations at Γ and the Born charges, with the response to a field in r²SCAN", "program": "dft", "known_error": "In our tests of r²SCAN on 200 measured infrared and Raman lines of 41 crystals, half of the frequencies were within 1.6% and nine in ten within 7%, soft ones worst, but no intensity was compared with a measurement."}, "notes": ["By symmetry, the optical modes are 4Ag + 2B1g + 2B2g + 4B3g, seen in Raman spectra alone; 5B1u + 5B2u + 4B3u, seen in infrared spectra alone; and Au, seen in neither.", "Only a few kinds of bond are examined in naming a mode's motion, so it may also stretch others.", "The lines are at their harmonic, transverse frequencies, and a negative one is imaginary. Stability away from Γ wasn't calculated. Intensities are areas, averaged over directions and for a mole of the formula as it's written. A relative one has the largest as 100, and is null where symmetry forbids the line. Brackets give the direction of the field that is absorbed. Only the main shares of the kinetic energy are given.", "The values leave out spin–orbit coupling.", "The remaining notes are on the crystal's structure and ground state.", "r²SCAN+rVV10 puts Cu's and Ag's filled d levels too high, so such a compound's gap is typically 0.6 to 1.1 eV too narrow, and can close."], "values": {"infrared_active_lines": 14, "strongest_line_cm-1": null, "as_calculated_for_the_unstable_structure": {"strongest_line_cm-1": 96, "its_intensity_km_per_mol": 612, "total_intensity_km_per_mol": 1541, "highest_polar_longitudinal_frequency_cm-1": 163, "lines": [{"frequency_cm-1": -23, "symmetry": "B3u (∥ a)", "relative_intensity": 0, "raman_active": false, "kinetic_energy": "Ag 47%, Te 37%, Y 16%"}, {"frequency_cm-1": -7, "symmetry": "B2u (∥ b)", "relative_intensity": 0, "raman_active": false, "kinetic_energy": "Ag 50%, Te 40%"}, {"frequency_cm-1": 30, "symmetry": "B1u (∥ c)", "relative_intensity": 0, "raman_active": false, "kinetic_energy": "Ag 94%"}, {"frequency_cm-1": 37, "symmetry": "B3g", "relative_intensity": null, "raman_active": true, "kinetic_energy": "Ag 70%, Te 30%"}, {"frequency_cm-1": 44, "symmetry": "B1u (∥ c)", "relative_intensity": 0, "raman_active": false, "kinetic_energy": "Ag 41%, Te 30%, Y 29%"}, {"frequency_cm-1": 47, "symmetry": "B2g", "relative_intensity": null, "raman_active": true, "kinetic_energy": "Ag 61%, Te 39%"}, {"frequency_cm-1": 58, "symmetry": "Ag", "relative_intensity": null, "raman_active": true, "kinetic_energy": "Ag 70%, Te 30%"}, {"frequency_cm-1": 61, "symmetry": "Au", "relative_intensity": null, "raman_active": false, "kinetic_energy": "Ag 100%"}, {"frequency_cm-1": 65, "symmetry": "B1g", "relative_intensity": null, "raman_active": true, "kinetic_energy": "Te 99%"}, {"frequency_cm-1": 67, "symmetry": "B2u (∥ b)", "relative_intensity": 16, "raman_active": false, "kinetic_energy": "Ag 71%, Te 25%", "motion": "stretches Ag–Te"}, {"frequency_cm-1": 77, "symmetry": "B3g", "relative_intensity": null, "raman_active": true, "kinetic_energy": "Ag 85%, Te 15%"}, {"frequency_cm-1": 78, "symmetry": "B2u (∥ b)", "relative_intensity": 0, "raman_active": false, "kinetic_energy": "Ag 93%"}, {"frequency_cm-1": 78, "symmetry": "B3u (∥ a)", "relative_intensity": 0, "raman_active": false, "kinetic_energy": "Ag 65%, Y 32%", "motion": "stretches Ag–Te"}, {"frequency_cm-1": 95, "symmetry": "Ag", "relative_intensity": null, "raman_active": true, "kinetic_energy": "Ag 82%, Te 18%"}, {"frequency_cm-1": 96, "symmetry": "B3u (∥ a)", "relative_intensity": 100, "raman_active": false, "kinetic_energy": "Te 51%, Y 29%, Ag 20%", "motion": "stretches Ag–Te"}, {"frequency_cm-1": 97, "symmetry": "B1g", "relative_intensity": null, "raman_active": true, "kinetic_energy": "Ag 99%"}, {"frequency_cm-1": 101, "symmetry": "B1u (∥ c)", "relative_intensity": 3, "raman_active": false, "kinetic_energy": "Ag 89%", "motion": "stretches Ag–Te"}, {"frequency_cm-1": 101, "symmetry": "B3u (∥ a)", "relative_intensity": 6, "raman_active": false, "kinetic_energy": "Te 64%, Ag 21%", "motion": "stretches Ag–Te"}, {"frequency_cm-1": 116, "symmetry": "Ag", "relative_intensity": null, "raman_active": true, "kinetic_energy": "Te 86%"}, {"frequency_cm-1": 128, "symmetry": "B2g", "relative_intensity": null, "raman_active": true, "kinetic_energy": "Te 61%, Ag 39%", "motion": "stretches Ag–Te"}, {"frequency_cm-1": 131, "symmetry": "B1u (∥ c)", "relative_intensity": 68, "raman_active": false, "kinetic_energy": "Y 46%, Te 37%, Ag 17%"}, {"frequency_cm-1": 135, "symmetry": "B2u (∥ b)", "relative_intensity": 20, "raman_active": false, "kinetic_energy": "Y 67%, Te 26%"}, {"frequency_cm-1": 136, "symmetry": "Ag", "relative_intensity": null, "raman_active": true, "kinetic_energy": "Te 66%, Ag 34%"}, {"frequency_cm-1": 138, "symmetry": "B3g", "relative_intensity": null, "raman_active": true, "kinetic_energy": "Te 71%, Ag 29%", "motion": "stretches Ag–Te"}, {"frequency_cm-1": 142, "symmetry": "B1u (∥ c)", "relative_intensity": 1, "raman_active": false, "kinetic_energy": "Te 74%"}, {"frequency_cm-1": 147, "symmetry": "B2u (∥ b)", "relative_intensity": 35, "raman_active": false, "kinetic_energy": "Te 64%, Ag 31%", "motion": "stretches Ag–Te"}, {"frequency_cm-1": 152, "symmetry": "B3g", "relative_intensity": null, "raman_active": true, "kinetic_energy": "Te 84%, Ag 16%", "motion": "stretches Ag–Te"}]}}, "structure": {"cell": {"a": 4.428, "b": 8.355, "c": 14.779}, "sites": [["Ag", "2a", 0, 0, 0], ["Ag", "8l", 0, 0.2164, 0.3124], ["Y", "2d", 0.5, 0, 0.5], ["Te", "4h", 0, 0.2666, 0.5], ["Te", "4j", 0.5, 0, 0.2886]], "relaxed_in": "r²SCAN+rVV10", "starting_structure": "a calculated one from the Alexandria database"}, "ground_state": {"method": "r²SCAN+rVV10", "program": "dft", "energy_above_hull_meV_per_atom": 90, "magnetic_order": "none"}, "notes_on_the_results": {"notes": ["No line or strength counts as a value, since the structure is unstable.", "The Born charges, as means over directions and each element's atoms, are 1.34 for Ag, 4.16 for Y and −2.71 for Te. A line's dipole needn't follow from the mean Born charges, since their principal values run from 0.26 to 2.11 for Ag, from 3.18 to 4.73 for Y and from −3.30 to −2.00 for Te.", "An imaginary frequency means that in r²SCAN+rVV10 the crystal would distort along that vibration. Moving the atoms along the vibration at 23i cm⁻¹ would lower the space group to Imm2."]}, "run_times": {"this_property": ["r²SCAN+rVV10 finite-difference Γ-point phonons with their ground state, 2 runs (10 atoms): 1.8 min (135 k-points) and 9.5 min (540 k-points) on 16 vCPUs (Intel Xeon).", "r²SCAN DFPT permittivity and Born charges with their ground state (10 atoms, 135 k-points, further k-points of its own for the field's response): 1.7 min on 16 vCPUs (Intel Xeon).", "Together these used 3.5 vCPU-hours."]}}